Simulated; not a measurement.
{"formula": "SrLaScO4", "space_group": "I4mm", "property": "refractive index and optical absorption", "method": {"name": "r²SCAN by independent particles, moved to HSE06's gap, without excitons, local fields, phonons or spin–orbit coupling", "program": "dft", "known_error": "In our tests on 54 crystals with direct gaps over 1.2 eV, it missed the refractive index measured below the gap by 3% on average, while Abbe numbers were about a quarter too high, and absorption near the edge was often only half the measured."}, "notes": ["r²SCAN misplaces the f levels of La, so the transitions from or to them are unreliable.", "Coordinates of k are in the reciprocal axes of the conventional cell.", "The remaining notes are on the crystal's structure and ground state.", "The gap in r²SCAN is typically 20 to 30% too narrow, by our tests."], "structure": {"cell": {"a": 4.031, "c": 12.572}, "sites": [["Sr", "2a", 0, 0, 0], ["La", "2a", 0, 0, 0.2851], ["Sc", "2a", 0, 0, 0.6395], ["O", "2a", 0, 0, 0.4684], ["O", "2a", 0, 0, 0.8126], ["O", "4b", 0, 0.5, 0.1506]], "relaxed_in": "r²SCAN", "starting_structure": "a calculated one from the Materials Project"}, "values": {"refractive_index_at_long_wavelengths": 1.99, "electronic_permittivity": 3.96, "refractive_index_at_589_nm": 2.03, "refractive_index_at_589_nm_by_polarisation": {"across c": 2.02, "along c": 2.05}, "birefringence_at_long_wavelengths": 0.035, "birefringence_at_589_nm": 0.035, "abbe_number": 37, "onset_of_direct_absorption_at_1_per_μm_eV": 5.3, "onset_above_band_gap_eV": 0.45, "onset_of_direct_absorption_at_10_per_μm_eV": 6.03, "direct_absorption_at_589_nm_per_μm": 0, "efficiency_of_an_ideal_solar_cell_0.5_μm_thick_by_direct_absorption_percent": 0.0}, "ground_state": {"method": "r²SCAN", "program": "dft", "energy_above_hull_meV_per_atom": 42, "magnetic_order": "none"}, "notes_on_the_results": {"notes": ["Every transition is moved up by 1.09 eV, which makes the least direct gap 4.87 eV, as in HSE06. The band gap in HSE06 is 4.84 eV, and without phonons nothing is absorbed between the two.", "The transition across r²SCAN's least direct gap, at the zone-boundary point k = (0, 0, 1), is weak: its Kane energy 2|p|²/m is 0.23 eV, as a mean over polarisations (0.35 across c and 0.00 along c). That is summed over the 2 transitions within about 0.03 eV of the lowest. The first transition at that point whose mean Kane energy is 1 eV or more lies 1.13 eV higher.", "Direct absorption that is under 1 per μm, but can still matter in a thick piece, begins at the least direct gap of 4.87 eV.", "Some polarisation reaches 1 per μm at 5.23 eV, and at 5.59 eV all of them do, a spread of 0.36 eV. By axis, it is first reached at 5.23 eV across c and 5.59 eV along c.", "Up to 12 eV, the mean ε₂, smoothed by 0.1 eV, has peaks of 4.2 at 6.6 eV, 6.1 at 7.5 eV and 6.5 at 9.3 eV.", "The onsets share the error of HSE06's gap. In our tests on crystals other than halides to which it gave 4 to 6 eV, HSE06 missed 14 measured band gaps by 0.4 eV on average, nearly always too narrow, and 28 edges of absorption by as much, either way.", "The remaining notes are on the crystal's structure and ground state.", "Another structure of this formula, one from the Materials Project in space group Cmc2_1, lies 9 meV per atom below the crystal."]}, "run_times": {"this_property": ["HSE06 single point with band energies (7 atoms, 75 k-points, bands at 6 k-points): 13 s on 16 vCPUs (AMD EPYC).", "r²SCAN single point with independent-particle optics (7 atoms, 147 k-points, 73 bands, k·p interpolation between the k-points): 29 s on 4 vCPUs (AMD EPYC).", "r²SCAN single point with independent-particle optics (7 atoms, 147 k-points, 1 k-point for the optics, 36 empty bands): 9 s on 4 vCPUs (AMD EPYC).", "Together these used 6.0 vCPU-minutes."]}}